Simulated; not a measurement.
{"formula": "NbO2", "space_group": "I4_1/a", "property": "sound speeds, the Debye temperature, and rough estimates of the thermal conductivity", "method": {"name": "Christoffel's equation for sound, starting from the crystal as relaxed in revPBE+D3", "program": "dft", "run_in": "revPBE+D3", "by_quantity": ["Debye temperature, longitudinal speed of sound, transverse speed of sound: revPBE+D3, from the elastic constants"], "in_general": "The elastic constants, from strained cells in the ground state's own method, give the speeds and the Debye temperature. Cahill's model gives the conductivity of a glass, and Slack's formula a rough one for the crystal, with no scattering calculated and the anharmonicity guessed from Poisson's ratio. In our test on 51 measured crystals, with r²SCAN's elastic constants, Slack's was typically off by a factor of 2.6, either way. The ground state's own program gives the stresses. Our own scripts fit the elastic constants to them, and apply the published formulas."}, "values": {"longitudinal_sound_speed_of_a_polycrystal_in_km/s": 7.46, "shear_sound_speed_of_a_polycrystal_in_km/s": 3.7, "Debye_mean_of_the_sound_speeds_in_km/s": 4.12, "highest_sound_speed_in_any_direction_in_km/s": 7.89, "lowest_sound_speed_in_any_direction_in_km/s": 2.71, "acoustic_impedance_of_a_polycrystal_in_MRayl": 43.9, "Debye_temperature_from_the_elastic_constants_in_K": 540, "least_lattice_thermal_conductivity_at_300_K_by_Cahill's_model_in_W/(m_K)": 1.26, "lattice_thermal_conductivity_at_300_K_by_Slack's_formula_in_W/(m_K)": 2.8}, "structure": {"origin_choice": 2, "cell": {"a": 13.694, "c": 6.012}, "sites": [["Nb", "16f", 0.113, 0.1235, 0.4735], ["Nb", "16f", 0.125, 0.3839, 0.2201], ["O", "16f", 0.013, 0.3736, -0.0144], ["O", "16f", 0.0269, 0.3763, 0.5055], ["O", "16f", 0.1249, 0.0235, 0.7482], ["O", "16f", 0.1254, 0.0127, 0.2569]], "relaxed_in": "revPBE+D3", "starting_structure": "a measured one from the Crystallography Open Database"}, "notes_on_the_results": {"notes": ["Sound, from the elastic constants by the DFT code's revPBE+D3: in a polycrystal 7.46 km/s lengthwise and 3.70 in shear, from a bulk modulus of 220 GPa, a shear modulus of 80.7 GPa and a density of 5.89 g/cm³. Its acoustic impedance is 43.9 MRayl.", "The three waves' speeds in km/s are 7.88, 3.76 and 2.71 along a; 7.89, 3.76 and 3.76 along c. Over all directions they range from 2.71 to 7.89.", "Debye temperature: 540 K, from a mean speed of 4.12 km/s, which is over the single crystal's directions and weights the slowest waves most.", "Cahill's model gives 1.26 W/(m K) at 300 K for the conductivity that its lattice would have as a glass, which is roughly the least that it could have.", "Slack's formula gives 2.8 W/(m K) at 300 K, for 48 atoms in the primitive cell and a Grüneisen parameter of 2.02, which is only guessed from Poisson's ratio, 0.34. No scattering of phonons was calculated."]}, "run_times": {"this_calculation": ["revPBE+D3 relaxation in a fixed cell for the elastic constants, 5 runs (48 atoms, 160 k-points): from 36 s (2 steps) to 9.9 min (8 steps) on 16 vCPUs, summing to 26 min.", "revPBE+D3 single point for the elastic constants (48 atoms, 160 k-points): 13 s on 16 vCPUs (AMD EPYC).", "Together these used 7.0 vCPU-hours."]}}